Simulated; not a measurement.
{"formula": "TiMoGe", "space_group": "Pmmn", "property": "electric field gradients and quadrupole couplings", "method": {"name": "r²SCAN", "program": "dft", "known_error": "In our tests on 74 crystals, 83 quadrupole couplings of various elements lay typically 10% from the measured ones, and within 25% four times in five, though small ones can be far off."}, "notes": ["The gradients are for atoms at rest. Vzz is the tensor's principal value of largest size. A coupling is the size of eQVzz/h, for the isotope's tabulated quadrupole moment Q (Stone, IAEA, INDC(NDS)-0833, 2021)."], "caution": "Some of these results are doubtful; see the notes after them.", "values": {"sites": {"Ti": {"Vzz_1e21_V_per_m2": -3.34, "asymmetry": 0.47, "Vzz_axis": "along c (towards a neighbouring Ge)", "isotope": "49Ti", "quadrupole_coupling_size_MHz": 19.9, "highest_NQR_line_MHz": 4.18}, "Mo": {"Vzz_1e21_V_per_m2": -4.02, "asymmetry": 0.52, "isotope": "95Mo", "quadrupole_coupling_size_MHz": 2.14, "highest_NQR_line_MHz": 0.612}, "Ge": {"Vzz_1e21_V_per_m2": 7.01, "asymmetry": 0.32, "isotope": "73Ge", "quadrupole_coupling_size_MHz": 33.2, "highest_NQR_line_MHz": 5.49}}}, "structure": {"origin_choice": 2, "cell": {"a": 3.303, "b": 4.11, "c": 7.011}, "sites": [["Ti", "2a", 0.25, 0.25, 0.1503], ["Mo", "2b", 0.25, 0.75, 0.5133], ["Ge", "2a", 0.25, 0.25, 0.7806]], "relaxed_in": "r²SCAN", "starting_structure": "a calculated one from the Alexandria database"}, "ground_state": {"method": "r²SCAN", "program": "dft", "energy_above_hull_meV_per_atom": 50, "magnetic_order": "none"}, "notes_on_the_results": {"notes": ["At Mo and Ge, a coarser mesh of k-points may change the gradient by up to a quarter, or by 0.04 × 10²¹ V/m² where it is small.", "The remaining notes are on the crystal's structure and ground state.", "The crystal lies 50 meV per atom above another structure of this formula, one built by analogy with a form of HfMoGe, in space group Pnma."]}, "run_times": {"this_property": ["r²SCAN single point with electric field gradients (6 atoms, 4,032 k-points): 12 s on 16 vCPUs (AMD EPYC).", "r²SCAN single point with electric field gradients (6 atoms, 2,002 k-points): 31 s on 4 vCPUs (Intel Xeon).", "Together these used 5.3 vCPU-minutes."]}}